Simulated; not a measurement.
{"material": "amorphous SiO₂/largely crystalline HfO₂ with an oxide layer of Sc, at 10.9×10¹⁴ cations/cm²", "family": "thinner and thicker dipole layers between amorphous silica and largely crystalline hafnia", "design": {"dopant": "Sc", "codopant": null, "share": 50, "cations": 12}, "added_cations_1e14_per_cm2": {"Sc": 10.88}, "method": "Learned potentials made this structure. NEP89 quenched the two films, and PET-MAD relaxed them, and then, with every mass set to 25 u, melted the middle of the stack at 5000 K, held it at 3200 K for 4.5 ps, cooled it to 1400 K in 9 ps and then to 100 K, and relaxed it. r²SCAN at 500 eV (PAW, Γ point, dipole correction) then relaxed it for up to 12 steps, towards 0.12 eV/Å. Atoms tagged 0 stayed where the potentials put them, and those tagged 2 moved as one body. The undoped stacks' and crystalline oxides' values were calculated beforehand in the DFT code, with the same PAW files. A threshold shift is the vacuum step of a blank, which is the same stack with a layer of HfO₂, less this stack's. The blank's layer has as many cations as this one. What HSE06 adds to the blank is taken from a blank with eight. No cell was tested for whether bonds still join the silica to the hafnia.", "check_against_measurements": "At this dose the method failed its check. With La, Al and Y, mean shifts from the blank were 0.37 V off, where predicting no shift gives 0.29, though the three came out in the measured order. From the stack with no layer, which wasn't the check's zero, they were 0.20 V off. The measured values were interpolated or scaled from other doses, and the other elements and quantities are unchecked at this one. Measured with Sc alone, in other stacks: −0.05 V for a whole film of its oxide, with fixed charge taken out (Adachi et al., ECS Transactions 11(4), 157, 2007).", "limits": "There is no silicon channel, gate metal or fixed charge, and the layer was put at the interface by hand. The potentials have no explicit long-range electrostatics. PET-MAD's energies favour large dipoles more than r²SCAN's do, so it probably exaggerates differences between layers. The slab's free faces can set its gap. The melt's height is fixed by an assumed volume for each oxide, which the added thickness mostly repeats.", "note": "This is one small glass. Its step scatters from glass to glass by 0.6 to 1.2 V, depending on the layer, so only the mean of many is a prediction. A state's shares are as the DFT code divides it among the atoms, and another division would give other shares.", "zero_of_the_shifts": "The blank only adds HfO₂ to HfO₂, which should shift nothing, yet its vacuum step lies 0.41 ± 0.05 V from that of the stack with no layer, for an unknown cause. So the zero of these shifts is unsure by about that much, and those from the blank were mostly more negative than the measured ones. This layer's mean shift is negative from the blank and positive from the stack with no layer, so the calculation doesn't show which way it moves a threshold.", "threshold_shift_of_all_cells_V": {"mean": -0.152, "standard_error": 0.078, "cells": 127, "mean_from_the_stack_with_no_layer": 0.263}, "r2SCAN": {"vacuum_step_hafnia_less_silica_eV": -2.001, "slab_gap_eV": 3.91, "highest_filled_state_shares": {"O": 0.93, "Si": 0.01, "Hf": 0.01, "Sc": 0.05}, "lowest_empty_state_shares": {"O": 0.39, "Si": 0.0, "Hf": 0.61, "Sc": 0.0}, "threshold_shift_V": 0.019, "largest_force_left_eV_per_angstrom": 0.07, "dopants": {"Sc": {"effective_coordination_number": 4.96, "oxygen_bond_angstrom": 2.085, "share_of_its_oxygens_on_Si": 0.33, "share_of_its_oxygens_on_Hf": 0.52}}, "Si_O_Si_bridges": 43, "oxygens_on_one_Si": 10, "O_O_bonds": 0}, "structure_from_the_learned_potentials": {"cell_angstrom": [10.5, 10.5, 29.0], "elements": "O O O O Si O Si O O O O O Si O O Si Si Si O Si Si O O O Si O Si O O Si O O O Si O O O O O Si Si O O Si O O O O O Si Si O O O O O O Si Si O Si O O O Si Si O O Si O O Si O O Hf Hf O O O O O O O O O Hf Hf O Hf O Hf Hf Hf Hf O O Hf O Hf O O O O O O O O Hf Hf O Hf Hf Hf O O O Hf O O O O O O Hf O Hf O O O O O O Hf Hf O O O Hf O O O O Hf Hf Sc O O O Sc Sc O Sc O O O O Sc O O Sc O O O O Sc O Sc Sc Sc O Sc Sc O O", "tags": "101100001101111010111001000011101101111100010001011101000000111001010010112112121122211212111222212212111212222211222221211211111212212111122212111111111111111111111111111111", "positions_angstrom": [[4.449, 8.346, 9.706], [8.443, 6.073, 7.676], [5.664, 3.074, 10.847], [9.992, 9.616, 12.305], [9.724, 2.888, 8.158], [2.887, 0.908, 7.862], [4.263, 3.494, 6.83], [10.034, 6.24, 5.666], [0.816, 9.156, 9.968], [3.09, 1.445, 12.682], [4.219, 4.968, 6.163], [8.915, 6.358, 10.258], [3.579, 1.755, 9.059], [5.399, 5.73, 9.696], [2.148, 6.451, 13.468], [7.697, 0.242, 5.687], [2.263, 2.518, 11.761], [8.454, 5.959, 6.043], [8.701, 2.118, 12.2], [3.023, 5.62, 12.412], [6.22, 4.501, 10.362], [3.634, 6.554, 8.025], [2.22, 6.694, 5.86], [0.675, 2.152, 11.94], [1.938, 1.7, 6.776], [7.77, 4.581, 5.453], [6.352, 8.117, 5.947], [4.83, 7.526, 5.803], [7.49, 4.307, 9.352], [5.117, 9.768, 10.159], [10.003, 4.419, 11.522], [3.028, 2.708, 6.074], [8.916, 8.839, 8.829], [8.727, 5.318, 9.046], [8.655, 2.882, 6.97], [9.543, 2.202, 9.692], [6.825, 4.981, 11.808], [3.401, 3.485, 15.066], [2.566, 2.136, 10.245], [9.82, 2.788, 11.221], [7.491, 9.409, 8.33], [9.236, 10.458, 5.244], [0.541, 7.594, 7.761], [0.688, 8.828, 11.575], [6.641, 9.567, 5.215], [3.904, 3.24, 8.422], [10.012, 4.357, 8.792], [6.679, 9.695, 9.72], [6.643, 8.289, 7.53], [4.148, 6.751, 9.583], [4.18, 4.931, 14.999], [3.813, 10.192, 14.22], [7.672, 0.173, 7.322], [0.42, 7.192, 11.61], [0.144, 10.117, 7.529], [0.609, 8.67, 5.36], [5.844, 3.1, 6.659], [0.024, 8.908, 8.609], [0.727, 7.261, 6.161], [7.322, 1.73, 5.135], [9.715, 6.07, 11.655], [2.541, 4.07, 12.132], [3.285, 6.327, 10.95], [1.306, 0.767, 5.604], [0.179, 10.134, 5.898], [3.41, 10.263, 12.674], [0.671, 2.4, 7.576], [0.163, 9.672, 14.778], [3.73, 6.478, 6.427], [7.495, 7.1, 5.401], [4.679, 0.676, 9.495], [7.357, 3.101, 6.042], [0.837, 4.789, 15.348], [5.382, 1.829, 20.076], [7.437, 7.013, 23.437], [1.218, 3.479, 19.671], [4.418, 5.415, 13.388], [8.584, 1.763, 23.864], [4.449, 10.493, 18.556], [8.911, 3.514, 22.052], [0.55, 1.746, 15.187], [4.987, 8.64, 20.198], [3.334, 5.259, 23.862], [0.937, 3.51, 21.859], [0.898, 8.762, 23.817], [1.116, 0.061, 19.772], [9.16, 1.735, 18.142], [8.586, 8.761, 23.865], [6.36, 3.692, 19.799], [6.185, 3.515, 21.852], [3.794, 8.638, 17.84], [4.067, 1.925, 18.096], [1.207, 7.119, 19.686], [7.437, 3.513, 23.438], [3.34, 8.766, 23.861], [6.144, 8.764, 23.806], [4.776, 8.765, 22.331], [10.26, 1.766, 20.141], [10.028, 8.764, 22.342], [3.339, 1.764, 23.861], [5.118, 6.923, 18.077], [3.656, 3.513, 22.044], [7.53, 5.376, 20.034], [10.334, 8.842, 20.199], [8.241, 8.917, 16.575], [3.66, 7.014, 22.052], [2.66, 3.642, 17.936], [4.776, 1.765, 22.331], [7.44, 0.012, 23.438], [0.895, 1.765, 23.819], [10.028, 1.764, 22.344], [2.19, 3.512, 23.442], [6.128, 10.33, 19.743], [2.378, 1.684, 19.567], [8.909, 7.016, 22.046], [6.14, 5.264, 23.809], [2.19, 7.013, 23.442], [6.186, 7.012, 21.85], [0.939, 7.016, 21.858], [2.304, 5.213, 19.934], [3.66, 0.016, 22.045], [10.282, 5.043, 20.129], [7.493, 8.762, 19.917], [2.194, 0.013, 23.443], [2.452, 8.774, 16.375], [6.369, 7.066, 19.767], [8.268, 1.846, 16.375], [0.077, 0.088, 17.959], [7.663, 0.356, 18.489], [0.892, 5.268, 23.81], [8.425, 4.8, 16.629], [8.582, 5.266, 23.861], [4.773, 5.263, 22.333], [3.732, 5.335, 18.448], [6.144, 1.766, 23.805], [2.554, 6.927, 18.188], [4.978, 5.316, 20.184], [1.518, 3.159, 16.162], [5.206, 3.74, 18.15], [8.912, 0.013, 22.052], [0.938, 0.012, 21.862], [6.187, 0.012, 21.852], [8.941, 5.301, 18.527], [10.024, 5.266, 22.337], [4.251, 1.533, 14.882], [5.478, 1.617, 16.556], [8.946, 6.33, 13.062], [7.725, 6.961, 18.176], [1.273, 10.413, 16.122], [6.95, 3.312, 15.791], [5.739, 5.022, 15.461], [9.792, 0.667, 13.644], [7.186, 7.358, 14.65], [5.54, 9.094, 16.687], [8.102, 10.417, 14.391], [10.18, 7.087, 15.415], [6.617, 7.466, 16.525], [10.234, 6.964, 18.374], [0.142, 3.268, 17.876], [8.979, 8.496, 14.59], [8.07, 3.242, 18.894], [4.714, 9.953, 11.732], [5.926, 2.314, 14.124], [3.384, 5.863, 16.049], [7.105, 0.093, 16.173], [2.789, 1.368, 16.578], [8.964, 8.686, 18.493], [9.463, 5.295, 14.952], [1.673, 6.908, 15.348], [7.842, 4.113, 14.132], [6.772, 5.757, 13.606], [6.872, 2.907, 12.524], [2.292, 9.0, 19.403], [2.138, 9.374, 12.179]]}, "structure_after_r2SCAN": {"cell_angstrom": [10.5, 10.5, 29.0], "elements": "O O O O Si O Si O O O O O Si O O Si Si Si O Si Si O O O Si O Si O O Si O O O Si O O O O O Si Si O O Si O O O O O Si Si O O O O O O Si Si O Si O O O Si Si O O Si O O Si O O Hf Hf O O O O O O O O O Hf Hf O Hf O Hf Hf Hf Hf O O Hf O Hf O O O O O O O O Hf Hf O Hf Hf Hf O O O Hf O O O O O O Hf O Hf O O O O O O Hf Hf O O O Hf O O O O Hf Hf Sc O O O Sc Sc O Sc O O O O Sc O O Sc O O O O Sc O Sc Sc Sc O Sc Sc O O", "tags": "101100001101111010111001000011101101111100010001011101000000111001010010112112121122211212111222212212111212222211222221211211111212212111122212111111111111111111111111111111", "positions_angstrom": [[4.488, 8.272, 9.727], [8.443, 6.073, 7.676], [5.637, 2.961, 10.676], [9.938, 9.241, 12.347], [9.724, 2.888, 8.158], [2.887, 0.908, 7.862], [4.263, 3.494, 6.83], [10.034, 6.24, 5.666], [0.791, 9.12, 9.98], [3.152, 1.314, 12.527], [4.219, 4.968, 6.163], [8.877, 6.267, 10.241], [3.58, 1.748, 9.058], [5.439, 5.67, 9.616], [2.277, 6.352, 13.418], [7.697, 0.242, 5.687], [2.279, 2.429, 11.713], [8.454, 5.959, 6.043], [8.75, 1.909, 12.106], [3.103, 5.498, 12.354], [6.214, 4.387, 10.223], [3.634, 6.554, 8.025], [2.22, 6.694, 5.86], [0.709, 2.022, 11.912], [1.938, 1.7, 6.776], [7.77, 4.581, 5.453], [6.352, 8.117, 5.947], [4.83, 7.526, 5.803], [7.478, 4.211, 9.208], [5.112, 9.703, 10.186], [10.039, 4.273, 11.48], [3.028, 2.708, 6.074], [8.913, 8.836, 8.836], [8.695, 5.265, 9.004], [8.655, 2.882, 6.97], [9.555, 2.141, 9.644], [6.887, 4.797, 11.65], [3.603, 3.263, 14.887], [2.506, 2.167, 10.164], [9.865, 2.641, 11.182], [7.491, 9.409, 8.33], [9.236, 10.458, 5.244], [0.541, 7.594, 7.761], [0.678, 8.625, 11.534], [6.641, 9.567, 5.215], [3.904, 3.24, 8.422], [10.012, 4.357, 8.792], [6.667, 9.713, 9.716], [6.643, 8.289, 7.53], [4.182, 6.686, 9.558], [4.382, 4.705, 14.828], [3.515, 10.078, 14.199], [7.672, 0.173, 7.322], [0.524, 6.975, 11.468], [0.144, 10.117, 7.529], [0.609, 8.67, 5.36], [5.844, 3.1, 6.659], [0.024, 8.908, 8.609], [0.727, 7.261, 6.161], [7.322, 1.73, 5.135], [9.773, 5.917, 11.544], [2.556, 3.961, 12.135], [3.327, 6.2, 10.892], [1.306, 0.767, 5.604], [0.179, 10.134, 5.898], [3.338, 10.133, 12.601], [0.671, 2.4, 7.576], [0.135, 9.551, 14.724], [3.73, 6.478, 6.427], [7.495, 7.1, 5.401], [4.575, 0.6, 9.584], [7.357, 3.101, 6.042], [1.036, 4.593, 15.247], [5.605, 1.531, 19.799], [7.658, 6.695, 23.143], [1.439, 3.18, 19.422], [4.533, 5.244, 13.244], [8.806, 1.445, 23.571], [4.615, 10.21, 18.326], [9.132, 3.196, 21.758], [0.768, 1.573, 14.934], [5.211, 8.324, 19.904], [3.555, 4.942, 23.568], [1.158, 3.192, 21.565], [1.119, 8.444, 23.523], [1.315, -0.246, 19.466], [9.398, 1.408, 17.811], [8.807, 8.443, 23.571], [6.596, 3.384, 19.505], [6.406, 3.197, 21.558], [3.989, 8.336, 17.648], [4.274, 1.647, 17.892], [1.396, 6.8, 19.423], [7.658, 3.195, 23.144], [3.561, 8.449, 23.567], [6.365, 8.446, 23.512], [4.997, 8.447, 22.038], [10.458, 1.455, 19.86], [10.249, 8.446, 22.049], [3.56, 1.446, 23.567], [5.334, 6.635, 17.83], [3.877, 3.195, 21.75], [7.77, 5.052, 19.758], [10.533, 8.511, 19.899], [8.371, 8.631, 16.34], [3.882, 6.696, 21.758], [2.863, 3.359, 17.746], [4.997, 1.447, 22.037], [7.661, -0.306, 23.144], [1.116, 1.447, 23.526], [10.249, 1.446, 22.05], [2.411, 3.194, 23.148], [6.336, 10.027, 19.446], [2.579, 1.382, 19.33], [9.13, 6.698, 21.752], [6.361, 4.946, 23.515], [2.411, 6.695, 23.148], [6.408, 6.694, 21.556], [1.16, 6.698, 21.564], [2.528, 4.916, 19.711], [3.881, -0.302, 21.751], [10.505, 4.763, 19.861], [7.709, 8.467, 19.555], [2.416, -0.305, 23.149], [2.594, 8.467, 16.218], [6.616, 6.752, 19.479], [8.543, 1.54, 16.011], [0.327, -0.174, 17.664], [7.841, 0.136, 18.201], [1.113, 4.95, 23.516], [8.648, 4.49, 16.337], [8.803, 4.948, 23.567], [4.994, 4.945, 22.04], [3.948, 5.046, 18.212], [6.365, 1.448, 23.511], [2.754, 6.627, 17.96], [5.218, 5.009, 19.913], [1.714, 2.922, 15.975], [5.417, 3.459, 17.881], [9.134, -0.305, 21.758], [1.159, -0.306, 21.568], [6.408, -0.306, 21.558], [9.172, 4.955, 18.241], [10.245, 4.948, 22.043], [4.415, 1.359, 14.719], [5.68, 1.341, 16.333], [9.014, 6.203, 12.94], [7.962, 6.607, 17.884], [1.65, 10.164, 15.675], [7.195, 3.065, 15.545], [5.951, 4.784, 15.252], [9.753, 0.529, 13.683], [7.213, 7.235, 14.387], [5.685, 8.835, 16.476], [8.069, 10.131, 14.168], [10.312, 6.859, 15.14], [6.79, 7.218, 16.284], [10.486, 6.616, 18.039], [0.331, 3.018, 17.639], [9.088, 8.245, 14.224], [8.276, 2.933, 18.554], [4.717, 9.799, 11.784], [6.049, 2.129, 13.912], [3.602, 5.597, 15.909], [7.236, -0.199, 15.977], [2.992, 1.159, 16.381], [9.206, 8.318, 18.145], [9.677, 5.042, 14.693], [1.8, 6.637, 15.328], [8.008, 3.897, 13.885], [6.911, 5.576, 13.439], [6.928, 2.736, 12.311], [2.503, 8.684, 19.201], [2.103, 9.225, 12.111]]}, "run_times": ["melt and quench of 2 cells with the learned potential PET-MAD, 64 runs (174 atoms): 2,165 to 7,647 s each on 4 vCPUs (AMD EPYC, Intel Xeon).", "r²SCAN relaxation, 128 runs (174 atoms): 92 to 1,336 s each on 16 vCPUs (AMD EPYC, Intel Xeon).", "HSE06 single point, 4 runs (174 atoms): 486 to 856 s each on 16 vCPUs (AMD EPYC, Intel Xeon)."]}